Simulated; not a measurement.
{"step": "CH2CHC(O)CHCHCHC* + O* → CH2CHC(O)CHCCHC* + OH*", "face": "Rh(111)", "about": "Part of a network of reactions for the thermal atomic layer deposition of Rh on itself. The slab was cut from the crystal at rev-vdW-DF2's lattice (a = 3.811 Å), and is 6.6 Å thick, with its lowest 50% of atoms held. In rev-vdW-DF2's tests of this slab with Cl, CO and an adatom, a finer k-mesh than the energies' moved an energy of adsorption by up to 0.01 eV (0.6%), a wider cell (where the site was the same) by 0.04 eV (2.1%), and more held layers by 0.06 eV (3.0%), where the percentages are of those energies' mean size. The clean slab has no moment in rev-vdW-DF2, but r²SCAN+rVV10 has a magnetic state that is 3 meV an atom lower, which isn't used.", "method": "Plane-wave PAW DFT in our DFT code. rev-vdW-DF2 made the structures and vibrations, from starts that learned potentials proposed, and r²SCAN+rVV10, optB88-vdW and RPBE are single points on those structures. optB88-vdW is close kin to rev-vdW-DF2, so their agreement shows little, and RPBE has no dispersion, so it binds large fragments too weakly. A star marks what is adsorbed. Each fragment is alone in its cell on a clean face, where a film that grows is crowded and rough. Energies are electronic, with no zero-point energy unless they say so. The slab is Rh64, with its lowest 32 atoms held, in a cell of 1.01 nm² by 22.5 Å, with a dipole correction. Its k-mesh is 2×2 shifted for structures and 3×3 shifted for energies, which are extrapolated from a Gaussian smearing of 0.2 eV. Each energy had a search for lower electronic states. rev-vdW-DF2's also tested for a magnet, and the other methods have spin only where it found one. Wavenumbers are with the slab held still, so by the reduced mass the stretch of a bond to one of its atoms is too low, by up to about half where that atom is much the lighter. Reactants and products are each at their lowest found, and apart, from runs that aren't among those timed here. Atoms count as bonded within 1.22 times the sum of their covalent radii plus 0.1 Å, and hollows of different stacking aren't told apart.", "search": "The learned potential PET-MAD began 18 scans and 40 guesses with the bonds half made, and refined the lowest, which it also tried at 24 other places. Another learned potential climbed from 32 copies of the lowest tops. DFT tried 4 of the lowest paths, and a lower one may exist. Moves between sites and conformers are taken to be faster than the step. One calculator jumped between all these structures, which is the likely cause of any warning on its trajectory's energy.", "known_errors": ["Against 15 barriers of small molecules on Ru, Rh, Ir and NiAl, derived from measurements (three are those of functionals that match molecular beams, one of them RPBE), the mean absolute error was 0.41 eV (46% of the mean size) in rev-vdW-DF2, 0.50 (55%) in r²SCAN+rVV10, 0.35 (39%) in optB88-vdW and 0.16 (18%) in RPBE. On average rev-vdW-DF2 put the 7 from the gas 0.56 eV (77%) too low, the 5 splittings on the surface 0.29 eV (31%) too low and the 3 recombinations 0.28 eV (22%) too high. In rev-vdW-DF2, 29 differences between them of over 0.2 eV (0.87 on average) were 58% off, and 86% had the right sign. So rev-vdW-DF2 missed our pass mark (0.2 eV and 25%, with differences under 50% off and 85% right in sign). RPBE met it. Trends between faces are barely tested. No measured case had a halogen, a precursor or a large ligand, or was on Mo or a silicide.", "A random 162 steps were searched again on PET-MAD alone, about three times as hard and from another seed. In rev-vdW-DF2 its top was over 0.1 eV lower (about 14% of a typical barrier) in 24, and that much higher in 11. Only 10 of the lower ones were converged saddles that lead to the products, and those were at most 0.5 eV lower.", "As a test of the program alone, VASP made r²SCAN+rVV10 single points on the same structures for 1099 steps of smaller fragments without spin. Its barriers differed from our DFT code's by a mean 0.004 eV (0.6% of their mean size), and by at most 0.03."], "outcome": "The top is a saddle that was converged on DFT's forces, with a negative curvature along its mode. DFT relaxations from its two sides gave the structures before and after it. Those could stop at 0.05 eV/Å, so either may be a shelf and no true minimum.", "top_above_the_reactants_eV": {"rev-vdW-DF2": 1.58, "r²SCAN+rVV10": 1.65, "optB88-vdW": 1.6, "RPBE": 1.63, "range": "0.07 eV, 4% of their mean size (0.07 eV without RPBE)"}, "reaction_energy_eV": {"rev-vdW-DF2": 0.36, "r²SCAN+rVV10": 0.27, "optB88-vdW": 0.41, "RPBE": 0.42, "range": "0.15 eV, 41% of their mean size (0.14 eV without RPBE)", "signs": "agree"}, "rates": {"about": "By transition-state theory, at kT/h over the highest in free energy of the top and the two sides, with no tunnelling, diffusion or count of equivalent paths. Where two fragments meet, a constant is per site, and is to be multiplied by both coverages. The adsorbate's atoms vibrate harmonically on a rigid slab, with imaginary modes and those under 50 cm⁻¹ raised to that, which understates the entropy of what is loosely bound.", "°C": [200, 300, 400], "forward": {"rev-vdW-DF2_zero_point_change_to_the_top_eV": -0.17, "rev-vdW-DF2_prefactor_over_the_top_at_300_°C_per_s": "1.6e+13", "log10_rate_constant_per_s": {"rev-vdW-DF2": [-1.9, 0.8, 2.7], "r²SCAN+rVV10": [-2.6, 0.2, 2.2], "optB88-vdW": [-2.1, 0.6, 2.6], "RPBE": [-2.4, 0.4, 2.3], "range": [0.7, 0.6, 0.5], "range_without_RPBE": [0.7, 0.6, 0.5]}}, "backward": {"rev-vdW-DF2_zero_point_change_to_the_top_eV": -0.12, "rev-vdW-DF2_prefactor_over_the_top_at_300_°C_per_s": "5.0e+12", "log10_rate_constant_per_s": {"rev-vdW-DF2": [1.0, 3.1, 4.5], "r²SCAN+rVV10": [-0.7, 1.7, 3.3], "optB88-vdW": [1.4, 3.3, 4.7], "RPBE": [1.1, 3.2, 4.6], "range": [2.1, 1.6, 1.4], "range_without_RPBE": [2.1, 1.6, 1.4]}}}, "in_rev-vdW-DF2": {"apart": {"CH2CHC(O)CHCHCHC*": "C to 3 Rh; C to 1 Rh (×6); O to 1 Rh", "O*": "O to 3 Rh", "CH2CHC(O)CHCCHC*": "C to 3 Rh; C to 1 Rh (×5); C to 2 Rh; O to 1 Rh", "OH*": "O to 3 Rh"}, "along_the_path": {"before": {"eV_against_the_top_on_the_structures_mesh": -1.38, "parting_C4–H5_Å": 1.09, "forming_H5–O15_Å": 2.13, "bonded": "C to 3 Rh; C to 1 Rh (×5); O to 1 Rh; O to 3 Rh"}, "top": {"eV_against_the_top_on_the_structures_mesh": 0.0, "parting_C4–H5_Å": 1.61, "forming_H5–O15_Å": 1.09, "bonded": "C to 3 Rh; C to 1 Rh (×5); O to 1 Rh; O to 3 Rh"}, "after": {"eV_against_the_top_on_the_structures_mesh": -0.49, "parting_C4–H5_Å": 4.29, "forming_H5–O15_Å": 0.98, "bonded": "C to 3 Rh; C to 1 Rh (×6); O to 1 Rh; O to 2 Rh"}}, "at_the_top": {"bonds_to_the_slab_Å": {"C1–Rh(s)": [1.95, 2.0, 2.0], "C2–Rh(s)": [2.32], "C4–Rh(s)": [2.1], "C6–Rh(s)": [2.19], "O9–Rh(s)": [2.07], "C10–Rh(s)": [2.19], "C12–Rh(s)": [2.14], "O15–Rh(s)": [2.07, 2.14, 2.33]}, "own_bonds_Å": {"C1–C2": 1.44, "C2–C4": 1.42, "C4–C6": 1.41, "C6–C8": 1.47, "C8–O9": 1.3, "C8–C10": 1.45, "C10–C12": 1.47}, "bader_charge_e": -1.37, "bader_charges_e": {"C1": -0.34, "C2": -0.01, "C4": -0.23, "C6": -0.06, "C8": 0.69, "O9": -1.05, "C10": -0.09, "C12": -0.11, "O15": -0.92}, "work_function_eV": {"clean": 5.43, "with_it": 4.77}, "d_band_centre_of_the_bonded_atoms_when_clean_eV": -1.77, "largest_move_of_a_slab_atom_Å": 0.23, "wavenumbers_cm-1": "642i 105 133 172 240 254 283 307 315 353 356 392 405 433 452 484 509 580 621 645 676 737 780 800 826 866 945 958 1022 1058 1085 1110 1117 1228 1264 1331 1358 1387 1440 1600 2952 3017 3021 3022 3042", "structure_Å": "C1 0.00 0.00 1.21; C2 1.07 0.02 2.17; H3 1.15 -0.71 2.98; C4 1.88 1.19 2.12; H5 0.86 2.43 2.07; C6 3.24 1.51 2.33; H7 3.52 2.50 2.71; C8 4.32 0.52 2.21; O9 4.02 -0.74 2.10; C10 5.71 0.93 2.20; H11 5.96 1.90 2.65; C12 6.73 -0.13 2.15; H13 6.41 -1.09 2.58; H14 7.72 0.19 2.49; O15 0.18 3.09 1.54; Rh(s) 1.38 -0.84 0.03; Rh(s) -0.06 1.60 0.02; Rh(s) -1.38 -0.82 0.11; Rh(s) 2.69 1.60 0.22; Rh(s) 4.03 -0.85 0.03; Rh(s) 5.40 1.52 0.11; Rh(s) 6.79 -0.79 0.12; Rh(s) -1.40 3.90 0.04; Rh(s) 1.33 3.91 0.03"}}, "run_times": ["a search for a fragment's poses with the learned potential PET-MAD (78 atoms): 578 s on 16 vCPUs (Intel Xeon).", "a search for a step's saddles with the learned potential PET-MAD (79 atoms): 1,240 s on 16 vCPUs (Intel Xeon).", "rev-vdW-DF2 search for a saddle and its ends in our DFT code, with the learned potential PET-MAD choosing the steps, 2 runs (79 atoms): 384 to 721 s each on 16 vCPUs (AMD EPYC).", "rev-vdW-DF2 relaxation of a slab in our DFT code (64 atoms): 27 s on 16 vCPUs (AMD EPYC).", "rev-vdW-DF2 single point on a slab in our DFT code, with a search for lower electronic states, 3 runs (64 to 79 atoms): 21 to 293 s each on 16 vCPUs (AMD EPYC).", "r²SCAN+rVV10 single point on a slab in our DFT code, with a search for lower electronic states, 2 runs (64 to 79 atoms): 103 to 132 s each on 16 vCPUs (AMD EPYC).", "optB88-vdW single point on a slab in our DFT code, with a search for lower electronic states, 2 runs (64 to 79 atoms): 43 to 74 s each on 16 vCPUs (AMD EPYC).", "RPBE single point on a slab in our DFT code, with a search for lower electronic states, 2 runs (64 to 79 atoms): 26 to 71 s each on 16 vCPUs (AMD EPYC, Intel Xeon).", "searches for saddles and their ends with a learned potential, and not DFT (79 atoms): 18 s on one shared H100.", "rev-vdW-DF2 force constants of an adsorbate by finite differences in our DFT code, 3 runs (79 atoms): 364 to 798 s each on 16 vCPUs (AMD EPYC, Intel Xeon)."]}